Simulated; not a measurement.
{"formula": "Na4Al3Ge3O12Br", "space_group": "P-43n", "property": "band gap", "method": {"name": "HSE06, without phonons or spin–orbit coupling, but for the values that name the coupling", "program": "dft", "known_error": "In our tests on crystals other than halides to which it gave 4 to 6 eV, HSE06 missed 14 measured band gaps by 0.4 eV on average, nearly always too narrow, and 28 edges of absorption by as much, either way."}, "notes": ["The change that spin–orbit coupling makes to the gap is from HSE06 made self-consistent with it."], "values": {"band_gap_eV": 5.47, "gap_type": "direct", "valence_top_at": "Γ", "conduction_bottom_at": "Γ", "least_direct_gap_eV": 5.47, "band_gap_with_spin_orbit_eV": 5.33, "least_direct_gap_with_spin_orbit_eV": 5.33}, "structure": {"cell": {"a": 9.091}, "sites": [["Na", "8e", 0.1807, 0.1807, 0.1807], ["Al", "6c", 0.25, 0.5, 0], ["Ge", "6d", 0.25, 0, 0.5], ["O", "24i", 0.0704, 0.3559, 0.6447], ["Br", "2a", 0, 0, 0]], "relaxed_in": "r²SCAN", "starting_structure": "a measured one from the Crystallography Open Database"}, "ground_state": {"method": "r²SCAN", "program": "dft", "energy_above_hull_meV_per_atom": 0, "band_gap_eV": 4.65, "magnetic_order": "none"}, "run_times": {"this_property": ["HSE06 single point (46 atoms, 2×2×2 k-mesh): 11 s on 16 vCPUs (AMD EPYC).", "r²SCAN+SOC single point with band energies (46 atoms, 3×3×3 k-mesh, with a search for the band edges over many further k-points): 34 s on 16 vCPUs (AMD EPYC).", "HSE06+SOC single point (46 atoms, 2×2×2 k-mesh): 1.7 min on 32 vCPUs (AMD EPYC).", "Together these used 65 vCPU-minutes."]}}